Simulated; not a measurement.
{"material": "amorphous Al₂Sn₂O₇ on AlGaAs₂", "family": "amorphous insulators on silicon, germanium and other cubic channels", "design": {"channel": "AlGaAs2", "host": "Sn", "guest": "Al", "share": 0.5, "nitrogen": 0}, "what": "one cell of amorphous Al₂Sn₂O₇", "formula": "Al22Sn22O77", "method": "Quenched from the melt with the learned potential PET-MAD, which also gave the vibrations, and relaxed with its cell in r²SCAN (our DFT code). The gap with vibrations is from one snapshot, so its difference from the gap at rest is noisy. A gap is at Γ. It passes over one filled level for every 20 anions, and up to as many empty ones that are spread over fewer than ten atoms. The optical permittivity is from r²SCAN in VASP.", "check_against_measurements": {"summary": "This method failed its check, against internal photoemission from one group on 12 channels and photoemission from seven groups on silicon. Between channels, a change in the insulator's conduction edge over the channel's valence edge was 0.68 eV off (root mean square), where 0.5 was allowed and predicting no change gives 0.70. A change of insulator was 0.69 eV off for electrons, against 0.64, and 0.87 for holes, against 0.92. Without silica, both were about twice as far off as predicting no change. Against internal photoemission, the conduction edges of insulators other than silica lay 0.5 eV too low on silicon, on average, and 0.5 eV too high on germanium. Barriers for holes were 0.7 eV too high on average, and Al₂O₃'s and HfO₂'s on silicon 0.9 to 2.3 eV too high. Nine of the alloy channels weren't compared, SiGe among them. The channel's gap, which the barrier for electrons subtracts, is unchecked, as are the density, the permittivity and the bonds.", "properties": {}}, "caveats": ["By our own rule, a cell is partly crystallised if its cations' strongest Bragg peak is over half a perfect crystal's. Glassy ones have 0.15 to 0.4 of it, and some lie between.", "The hybrid's gaps of these glasses can miss those of real films by about 2 eV either way. Silica's is 9.9 eV against a measured 8.9 (Afanas'ev and Stesmans, 2000)."], "quench_ps": 14.7, "partly_crystallised": false, "density_g_cm3": 4.819, "optical_permittivity_zz": 3.359, "gap_ev": {"r2scan": 2.32, "hse06": 3.4, "dielectric_dependent_pbe0": 4.61, "dielectric_dependent_pbe0_with_vibrations": 4.327}, "cations": {"Al": {"anions_around": 4.636, "median_bond_angstrom": 1.822}, "Sn": {"anions_around": 5.5, "median_bond_angstrom": 2.052}}, "largest_force_left_ev_angstrom": 0.04, "structure_from_learned_potential": {"lattice_angstrom": [[11.536, 0.0, 0.0], [0.0, 11.536, 0.0], [0.0, 0.0, 11.536]], "sites_fractional": [["O", 0.188, 0.4511, 0.8021], ["O", 0.7837, 0.976, 0.657], ["O", 0.9586, 0.5671, 0.8443], ["O", 0.3659, 0.9607, 0.7143], ["O", 0.1325, 0.221, 0.1652], ["O", 0.3275, 0.2181, 0.8203], ["O", 0.3222, 0.5836, 0.9596], ["Sn", 0.5034, 0.7749, 0.2226], ["O", 0.4386, 0.6162, 0.1858], ["O", 0.6495, 0.2933, 0.7797], ["O", 0.7074, 0.0184, 0.1154], ["O", 0.5376, 0.0248, 0.9852], ["O", 0.3445, 0.2046, 0.411], ["O", 0.0971, 0.1619, 0.8099], ["Al", 0.2859, 0.8118, 0.7326], ["O", 0.8546, 0.6026, 0.2609], ["Sn", 0.7164, 0.1289, 0.7261], ["Al", 0.3151, 0.9788, 0.5479], ["O", 0.2436, 0.7651, 0.3303], ["Sn", 0.1379, 0.5942, 0.8961], ["O", 0.7669, 0.4153, 0.9257], ["Sn", 0.5556, 0.506, 0.2802], ["Sn", 0.5074, 0.1742, 0.467], ["Al", 0.3535, 0.5144, 0.1017], ["Sn", 0.7389, 0.4876, 0.5369], ["O", 0.0495, 0.4667, 0.3121], ["Al", 0.5095, 0.9099, 0.7474], ["O", 0.8269, 0.3379, 0.5344], ["O", 0.2914, 0.8226, 0.5745], ["Al", 0.4491, 0.449, 0.5677], ["Al", 0.1316, 0.8795, 0.3383], ["Al", 0.8737, 0.2338, 0.1461], ["O", 0.0449, 0.9949, 0.0005], ["O", 0.5964, 0.475, 0.6321], ["Sn", 0.2023, 0.533, 0.6373], ["O", 0.2898, 0.3968, 0.572], ["Al", 0.2892, 0.3612, 0.8714], ["O", 0.8734, 0.2034, 0.7438], ["O", 0.766, 0.8325, 0.485], ["O", 0.9635, 0.2018, 0.0221], ["Sn", 0.1527, 0.6066, 0.3198], ["O", 0.234, 0.9804, 0.4134], ["Al", 0.7356, 0.8351, 0.7001], ["O", 0.7729, 0.0408, 0.3743], ["O", 0.466, 0.7549, 0.4098], ["Al", 0.0477, 0.0855, 0.1204], ["O", 0.9126, 0.0873, 0.1986], ["O", 0.1181, 0.2153, 0.3929], ["O", 0.9171, 0.1443, 0.516], ["Sn", 0.4391, 0.5978, 0.8168], ["Al", 0.9129, 0.6011, 0.6894], ["O", 0.3031, 0.3593, 0.0241], ["Al", 0.7984, 0.9873, 0.2323], ["Al", 0.6711, 0.3679, 0.0372], ["O", 0.4652, 0.0059, 0.498], ["O", 0.3743, 0.8626, 0.152], ["O", 0.0452, 0.5887, 0.6214], ["O", 0.0706, 0.3261, 0.616], ["Sn", 0.9498, 0.1063, 0.8786], ["O", 0.2717, 0.0358, 0.9595], ["O", 0.0654, 0.4783, 0.0089], ["Al", 0.6494, 0.1357, 0.0236], ["Sn", 0.8726, 0.9807, 0.5072], ["O", 0.2192, 0.6728, 0.7615], ["O", 0.5441, 0.2625, 0.009], ["O", 0.4707, 0.2865, 0.5944], ["O", 0.8281, 0.8355, 0.2441], ["Sn", 0.7629, 0.7024, 0.1427], ["Al", 0.9375, 0.2623, 0.6149], ["O", 0.2385, 0.6018, 0.4727], ["O", 0.6096, 0.2306, 0.3452], ["O", 0.7444, 0.0843, 0.9024], ["O", 0.708, 0.4588, 0.3712], ["O", 0.4249, 0.4095, 0.8154], ["Sn", 0.4855, 0.2498, 0.7625], ["O", 0.8046, 0.4927, 0.7014], ["O", 0.8478, 0.6243, 0.5227], ["Al", 0.3237, 0.7302, 0.4577], ["O", 0.2454, 0.1044, 0.6143], ["Sn", 0.3888, 0.0038, 0.0682], ["O", 0.8435, 0.6114, 0.0202], ["O", 0.4703, 0.4824, 0.4227], ["Sn", 0.2363, 0.0679, 0.7934], ["O", 0.9403, 0.9467, 0.8133], ["O", 0.4252, 0.7758, 0.799], ["O", 0.1742, 0.8996, 0.7946], ["Sn", 0.5865, 0.8741, 0.4582], ["O", 0.4495, 0.4053, 0.1739], ["Sn", 0.684, 0.91, 0.9803], ["O", 0.6388, 0.669, 0.2733], ["O", 0.8503, 0.2975, 0.2893], ["Al", 0.9041, 0.4767, 0.9773], ["O", 0.8379, 0.7301, 0.7522], ["Sn", 0.8836, 0.7312, 0.3841], ["O", 0.6142, 0.7791, 0.0759], ["O", 0.9085, 0.3975, 0.1226], ["O", 0.6829, 0.4638, 0.1557], ["O", 0.8267, 0.8193, 0.9968], ["O", 0.5985, 0.5601, 0.8597], ["O", 0.7347, 0.241, 0.0905], ["O", 0.3866, 0.5728, 0.6498], ["O", 0.5905, 0.8412, 0.627], ["Al", 0.6837, 0.452, 0.7886], ["Al", 0.8914, 0.7089, 0.9061], ["Sn", 0.7698, 0.2162, 0.4174], ["Al", 0.8165, 0.4496, 0.252], ["O", 0.0455, 0.7441, 0.935], ["Al", 0.0573, 0.8902, 0.8926], ["O", 0.5483, 0.0797, 0.7485], ["O", 0.6689, 0.1549, 0.5551], ["Sn", 0.2295, 0.1253, 0.3007], ["O", 0.3712, 0.1473, 0.1689], ["O", 0.6434, 0.8702, 0.8211], ["O", 0.1337, 0.9957, 0.2227], ["Sn", 0.2019, 0.2546, 0.5336], ["Al", 0.415, 0.2802, 0.0974], ["O", 0.2225, 0.5188, 0.1824], ["O", 0.9957, 0.8826, 0.4415], ["Sn", 0.0935, 0.3924, 0.1609], ["O", 0.5901, 0.9129, 0.2934], ["O", 0.0394, 0.7369, 0.3018]]}, "structure_after_r2scan": {"lattice_angstrom": [[11.571, 0.017, 0.118], [0.017, 11.413, 0.234], [0.118, 0.234, 11.582]], "sites_fractional": [["O", 0.1843, 0.447, 0.8045], ["O", 0.7864, 0.9749, 0.6597], ["O", 0.9575, 0.5662, 0.8444], ["O", 0.3673, 0.9586, 0.7062], ["O", 0.1238, 0.2196, 0.1651], ["O", 0.3335, 0.2055, 0.8298], ["O", 0.3231, 0.5864, 0.9579], ["Sn", 0.5121, 0.7827, 0.2278], ["O", 0.4387, 0.6276, 0.1902], ["O", 0.6499, 0.2925, 0.7785], ["O", 0.7057, 0.0174, 0.1136], ["O", 0.5378, 0.0326, 0.9863], ["O", 0.345, 0.2078, 0.4054], ["O", 0.108, 0.1672, 0.8187], ["Al", 0.2855, 0.81, 0.7289], ["O", 0.8576, 0.6011, 0.2598], ["Sn", 0.7189, 0.1281, 0.7266], ["Al", 0.3163, 0.9795, 0.5443], ["O", 0.2456, 0.767, 0.3311], ["Sn", 0.1382, 0.5924, 0.8954], ["O", 0.7682, 0.4132, 0.9285], ["Sn", 0.5546, 0.5061, 0.278], ["Sn", 0.5055, 0.1797, 0.4665], ["Al", 0.3561, 0.534, 0.1039], ["Sn", 0.7381, 0.4876, 0.5365], ["O", 0.0555, 0.465, 0.3149], ["Al", 0.5079, 0.9074, 0.7487], ["O", 0.8279, 0.3385, 0.5338], ["O", 0.2916, 0.8215, 0.5716], ["Al", 0.447, 0.4501, 0.5646], ["Al", 0.133, 0.8798, 0.3411], ["Al", 0.87, 0.2324, 0.1485], ["O", 0.0531, 0.9952, 0.0035], ["O", 0.5915, 0.4786, 0.6244], ["Sn", 0.1997, 0.5302, 0.6382], ["O", 0.2896, 0.3949, 0.5761], ["Al", 0.2816, 0.3488, 0.8717], ["O", 0.8764, 0.2034, 0.7416], ["O", 0.7689, 0.8298, 0.4899], ["O", 0.9582, 0.2011, 0.0225], ["Sn", 0.1571, 0.6065, 0.3204], ["O", 0.2344, 0.9826, 0.4126], ["Al", 0.7324, 0.8333, 0.7014], ["O", 0.7698, 0.0412, 0.3833], ["O", 0.4695, 0.7615, 0.4112], ["Al", 0.0394, 0.0805, 0.1245], ["O", 0.9027, 0.0823, 0.2019], ["O", 0.1205, 0.2222, 0.3885], ["O", 0.9186, 0.1428, 0.5162], ["Sn", 0.4367, 0.5904, 0.811], ["Al", 0.9118, 0.5999, 0.69], ["O", 0.2916, 0.3503, 0.0219], ["Al", 0.7787, 0.9838, 0.2411], ["Al", 0.6678, 0.371, 0.0412], ["O", 0.4671, 0.0076, 0.4923], ["O", 0.384, 0.8836, 0.1778], ["O", 0.0446, 0.5907, 0.6213], ["O", 0.0718, 0.3258, 0.6101], ["Sn", 0.9551, 0.1124, 0.8797], ["O", 0.2865, 0.9863, 0.9418], ["O", 0.0638, 0.4803, 0.0115], ["Al", 0.6483, 0.1391, 0.0258], ["Sn", 0.8758, 0.9777, 0.5086], ["O", 0.2177, 0.6699, 0.758], ["O", 0.5445, 0.2694, 0.0101], ["O", 0.4688, 0.2857, 0.595], ["O", 0.829, 0.8344, 0.2446], ["Sn", 0.767, 0.7048, 0.1423], ["Al", 0.9395, 0.2616, 0.6094], ["O", 0.2397, 0.5993, 0.4723], ["O", 0.611, 0.2332, 0.344], ["O", 0.7431, 0.0863, 0.9026], ["O", 0.7057, 0.4562, 0.373], ["O", 0.4164, 0.4039, 0.8122], ["Sn", 0.487, 0.2477, 0.7626], ["O", 0.8013, 0.4926, 0.701], ["O", 0.8511, 0.6204, 0.5205], ["Al", 0.3254, 0.7303, 0.4573], ["O", 0.2449, 0.105, 0.6112], ["Sn", 0.3869, 0.0087, 0.0648], ["O", 0.8393, 0.6102, 0.0188], ["O", 0.4619, 0.4759, 0.4159], ["Sn", 0.2392, 0.0629, 0.7896], ["O", 0.9447, 0.9541, 0.8189], ["O", 0.4238, 0.7699, 0.7948], ["O", 0.1693, 0.8977, 0.7846], ["Sn", 0.5913, 0.8776, 0.4613], ["O", 0.4475, 0.4153, 0.1628], ["Sn", 0.687, 0.9158, 0.9769], ["O", 0.6408, 0.6674, 0.2745], ["O", 0.85, 0.2958, 0.2906], ["Al", 0.9034, 0.476, 0.9789], ["O", 0.8379, 0.7305, 0.7519], ["Sn", 0.8856, 0.7301, 0.3822], ["O", 0.6169, 0.7837, 0.0785], ["O", 0.9076, 0.3973, 0.1242], ["O", 0.6819, 0.465, 0.1572], ["O", 0.8286, 0.8207, 0.9946], ["O", 0.5928, 0.5491, 0.8611], ["O", 0.7311, 0.2415, 0.0957], ["O", 0.3846, 0.5734, 0.6451], ["O", 0.5913, 0.8411, 0.6297], ["Al", 0.6871, 0.4479, 0.7951], ["Al", 0.8921, 0.7098, 0.9041], ["Sn", 0.7683, 0.2175, 0.4215], ["Al", 0.8138, 0.449, 0.2522], ["O", 0.0452, 0.7421, 0.9344], ["Al", 0.061, 0.8921, 0.8959], ["O", 0.5497, 0.0768, 0.7492], ["O", 0.6661, 0.1592, 0.5587], ["Sn", 0.2275, 0.1273, 0.2973], ["O", 0.3642, 0.1513, 0.1621], ["O", 0.6409, 0.8671, 0.8238], ["O", 0.131, 0.9966, 0.2258], ["Sn", 0.204, 0.2572, 0.5265], ["Al", 0.4112, 0.2887, 0.0922], ["O", 0.2217, 0.5274, 0.178], ["O", 0.9978, 0.8808, 0.4416], ["Sn", 0.0938, 0.3942, 0.1638], ["O", 0.612, 0.9147, 0.2958], ["O", 0.0424, 0.7363, 0.3036]]}, "run_times": ["r²SCAN and HSE06 on the channel's crystal in our DFT code (8 atoms): 41 s on 16 vCPUs (AMD EPYC).", "melt, quench and vibrations of the glass with PET-MAD, 6 runs (121 atoms): 2,527 to 3,013 s each on 4 vCPUs (AMD EPYC).", "r²SCAN relaxation of the glass in our DFT code, 6 runs (121 atoms): 102 to 208 s each on 16 vCPUs (AMD EPYC, Intel Xeon).", "levels of the glass in our DFT code, once with HSE06 and twice with dielectric-dependent PBE0, 6 runs (121 atoms): 276 to 430 s each on 16 vCPUs (AMD EPYC, Intel Xeon).", "melt and quench of the insulator on the channel with PET-MAD, 10 runs (243 atoms): 783 to 2,420 s each on 16 vCPUs (AMD EPYC, Intel Xeon).", "r²SCAN relaxation of the stack in our DFT code, 10 runs (243 atoms): 183 to 547 s each on 16 vCPUs (AMD EPYC, Intel Xeon)."]}